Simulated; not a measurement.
{"formula": "SrReN3", "space_group": "C2/c", "property": "band gap", "method": {"name": "HSE06, without phonons or spin–orbit coupling, but for the values that name the coupling", "program": "dft", "known_error": "In our tests on 150 semiconductors to which it gave 1 to 4 eV, HSE06 missed the measured gap by 0.3 eV on average, and was up to about 1 eV too narrow in ionic ones."}, "notes": ["HSE06's band edges were sought on its k-mesh, at points where the ground state's bands lie at or near their edges, and where its own levels pointed to a narrower gap. So a place that symmetry doesn't fix is usually taken from those bands, and is only rough.", "The change that spin–orbit coupling makes to the gap is from HSE06 made self-consistent with it.", "Coordinates of k are in the reciprocal axes of the conventional cell."], "structure": {"cell": {"a": 10.963, "b": 10.417, "c": 6.166, "beta": 106.34}, "sites": [["Sr", "4e", 0, 0.0921, 0.25], ["Sr", "4e", 0, 0.6829, 0.25], ["Re", "8f", 0.2103, 0.4136, 0.2527], ["N", "8f", 0.1242, 0.1085, 0.6663], ["N", "8f", 0.1372, 0.2679, 0.1664], ["N", "8f", 0.1547, 0.48, 0.4964]], "relaxed_in": "r²SCAN", "starting_structure": "a calculated one from the Materials Project"}, "values": {"band_gap_eV": 3.01, "gap_type": "indirect", "valence_top_at": "Γ", "conduction_bottom_at": "near k = (0.52, 0, −0.11)", "least_direct_gap_eV": 3.08, "least_direct_gap_at": "near k = (0.98, 0.05, −0.13)", "band_gap_with_spin_orbit_eV": 2.96, "least_direct_gap_with_spin_orbit_eV": 3.03}, "ground_state": {"method": "r²SCAN", "program": "dft", "energy_above_hull_meV_per_atom": 0, "band_gap_eV": 2.33, "band_gap_with_spin_orbit_eV": 2.29, "magnetic_order": "none"}, "notes_on_the_results": {"notes": ["At their nearest, the two edges' k-points lie 0.30 Å⁻¹ apart."]}, "run_times": {"this_property": ["HSE06 single point with band energies, 2 runs (20 atoms): 21 s (36 k-points, bands at 10 k-points) and 26 s (12 k-points, bands at 3 k-points) on 16 vCPUs.", "HSE06+SOC single point with band energies (20 atoms, 12 k-points, bands at 3 k-points): 71 s on 32 vCPUs (AMD EPYC).", "Together these used 50 vCPU-minutes."]}}